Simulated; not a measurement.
{"formula": "VCr2Pd9", "space_group": "P4/mmm", "property": "orbital make-up of the electronic states", "method": {"name": "r²SCAN, with Löwdin's projections of the states", "program": "our DFT code", "known_error": "In our tests on 61 crystals, our DFT code and VASP agreed within 0.05 eV on a centre and 1 point on a share nine times in ten, but another choice of orbitals often changes a share by 10 to 60% of itself, and typically moves a centre by 0.1 eV, or by 0.3 for an early metal's d and 0.7 for a metal's p."}, "notes": ["Our DFT code projects the states on free atoms' orbitals, made orthogonal by Löwdin's method, and our own script averages over energy, so counts and shares are approximate.", "A shell's centre is the mean energy of the middle 80% of its filled states, over all its element's atoms, and its marks are the means around their 10% and 90% points. Its count includes its share of the bonds, so a formally empty shell has one too.", "Energies are from the Fermi level, and states are counted down to −12 eV, or −17 for V 3d and Cr 3d. A shell may have gaps between its marks, so its centre is a mean and needn't be a level. Weight in a distant band can pull a mark far out, and the centre too.", "Densities of states are of both spins, and are converged to about 5%, except beside narrow peaks and in dips. Those at the Fermi level are averaged over about 0.1 eV, so beside a steep edge they take in its tail.", "The rest of the states lies in shells that aren't named, such as most elements' outer s, or in no orbital, as between the atoms. Most metals' empty p shells aren't projected on, so their neighbours' counts and shares take in part of that weight.", "The remaining notes are on the crystal's structure and ground state.", "r²SCAN puts the magnetic metals Cr, Fe and Co too low in energy beside many of their compounds, so one that has been made can seem unstable, most of all where that element is among its competing phases.", "r²SCAN can give a metal moments that are too large, or that the real one lacks, and can choose the wrong order."], "caution": "The crystal's structure or ground state is in some doubt; see the notes after the results.", "values": {"filled_shells": {"V 3d": {"electrons_per_atom": 3.7, "centre_eV": -1.95, "lower_mark_eV": -4.7, "upper_mark_eV": -0.2}, "Cr 3d": {"electrons_per_atom": 4.8, "centre_eV": -1.8, "lower_mark_eV": -4.3, "upper_mark_eV": -0.3}, "Pd 4d": {"electrons_per_atom": 9.3, "centre_eV": -2.92, "lower_mark_eV": -4.8, "upper_mark_eV": -0.8}}, "states_at_the_fermi_level_per_eV_per_atom": 1.03, "mean_states_per_eV_per_atom_in_ranges_from_the_fermi_level": {"−1.5 to 0 eV": 1.29, "−0.3 to 0 eV": 1.35, "0 to 0.3 eV": 0.77, "0 to 1.5 eV": 0.52}, "shares_at_the_fermi_level_percent": {"Pd 4d": 57, "Cr 3d": 19, "V 3d": 15, "the rest": 9}, "states_at_the_fermi_level_per_eV_per_atom_of_its_element": {"V 3d": 1.85, "Cr 3d": 1.18, "Pd 4d": 0.79}}, "structure": {"cell": {"a": 3.879, "c": 11.729}, "sites": [["V", "1a", 0, 0, 0], ["Cr", "2g", 0, 0, 0.3355], ["Pd", "1c", 0.5, 0.5, 0], ["Pd", "2e", 0, 0.5, 0.5], ["Pd", "2h", 0.5, 0.5, 0.3314], ["Pd", "4i", 0, 0.5, 0.1631]], "relaxed_in": "r²SCAN", "starting_structure": "a calculated one from the Alexandria database"}, "ground_state": {"method": "r²SCAN", "program": "our DFT code", "energy_above_hull_meV_per_atom": 2, "magnetic_order": "ferrimagnetic"}, "notes_on_the_results": {"notes": ["Within 1.5 eV of the Fermi level the density of states, per eV and atom and averaged over about 0.1 eV, is highest (1.48) at −0.30 eV. Within 1.5 eV of the Fermi level it is lowest (0.28) at +1.20 eV.", "The remaining notes are on the crystal's structure and ground state.", "In its magnetic order, a distortion shifts atoms by up to 0.03 Å, which is averaged out in the structure that is given."]}, "run_times": {"this_property": ["Our DFT code, r²SCAN single point with density of states (24 atoms, 147 k-points, 864-point k-mesh for the density of states, spin-polarised): 3.8 min on 16 vCPUs (AMD EPYC)."]}}